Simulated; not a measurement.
{"formula": "Pd2Ag2Au7", "space_group": "Immm", "property": "relaxed structure and formation energy", "method": {"name": "r²SCAN", "program": "dft", "known_error": "On alloys and other crystals with few anions or none in our tests, it missed measured formation enthalpies by 0.05 eV per atom and volumes by 1.5% on average. Its competing phases and elements may have used any of our builds. Put on one zero, their energies agreed within 0.13 meV per atom in nine of ten, but about one magnetic run in fifty ended in another state."}, "notes": ["A learned potential took the relaxation's first steps, and DFT finished it. No distortion of lower symmetry was looked for, except any that an order of spins or orbitals brings, so the crystal may be unstable against one.", "The values with spin–orbit coupling rest on a further run, with no atom moved. All the others leave it out.", "The hull is built from a list of measured and predicted phases of these elements, in the same method. Most of those were relaxed by a learned potential and then loosely by DFT, which in a few left the potential's cell as it was.", "In our tests the cohesive energies of 22 transition metals missed by 0.4 eV per atom on average, and a compound carries its elements' errors in proportion.", "The states at the Fermi level are averaged over about 0.1 eV.", "A label such as Au1 counts that element's sites, in the structure's order.", "The formation energy is relative to fcc Pd (ferromagnetic in r²SCAN, unlike the real metal; the moments lower that metal by about 10 meV per Pd atom), fcc Ag and fcc Au.", "Our list of phases has no other structure of this formula, so none was compared."], "values": {"formation_energy_eV_per_atom": -0.02, "energy_above_hull_meV_per_atom": 77, "cohesive_energy_eV_per_atom": 3.47, "band_gap_eV": 0.0, "states_at_fermi_level_per_eV_per_atom": 0.31, "unenhanced_sommerfeld_coefficient_mJ_per_K2_per_mol_of_atoms": 0.72, "density_g_per_cm3": 15.28, "volume_Å3_per_atom": 17.86, "magnetic_order": "none", "formation_energy_with_spin_orbit_eV_per_atom": -0.018, "band_gap_with_spin_orbit_eV": 0.0, "states_at_fermi_level_with_spin_orbit_per_eV_per_atom": 0.32, "dimensions_of_bonding": 3, "is_polar": false, "nearest_neighbours_Å": {"Pd–Au": 2.74, "Ag–Au": 2.82}, "neighbours": {"Pd": "8 Au (2 at 2.74, 4 at 2.79 and 2 at 2.82 Å) and 2 Ag at 2.87 Å", "Ag": "10 Au at 2.82 to 2.97 Å and 2 Pd at 2.87 Å [cuboctahedron]", "Au1": "4 Pd at 2.82 Å, 4 Ag at 2.86 Å and 4 Au at 2.87 Å [cuboctahedron]", "Au2": "2 Pd at 2.74 Å, 7 Au (4 at 2.86, 2 at 3.13 and 1 at 3.38 Å) and 2 Ag at 2.97 Å", "Au3": "2 Pd at 2.79 Å, 3 Ag (1 at 2.82 and 2 at 2.90 Å) and 6 Au (4 at 2.86, 1 at 2.87 and 1 at 3.13 Å)"}, "shortest_distances_of_other_pairs_Å": {"Pd–Pd": 3.98, "Ag–Ag": 3.98}, "lowest_mixture_of_other_formulas": [{"formula": "PdAgAu2", "space_group": "P4/mmm", "share_of_atoms": 0.43, "formation_energy_eV_per_atom": -0.122, "structure_is_from": "Alexandria"}, {"formula": "AgAu3", "space_group": "Pm-3m", "share_of_atoms": 0.297, "formation_energy_eV_per_atom": -0.06, "structure_is_from": "the Materials Project"}, {"formula": "Pd3Au8", "space_group": "C2/m", "share_of_atoms": 0.273, "formation_energy_eV_per_atom": -0.099, "structure_is_from": "Alexandria"}], "energy_above_that_mixture_meV_per_atom": 77}, "structure": {"cell": {"a": 3.985, "b": 8.296, "c": 11.886}, "sites": [["Pd", "4g", 0, 0.2406, 0], ["Ag", "4i", 0, 0, 0.1732], ["Au", "2b", 0, 0.5, 0.5], ["Au", "4j", 0.5, 0, 0.3579], ["Au", "8l", 0, 0.2461, 0.3365]], "relaxed_in": "r²SCAN", "before_relaxation": {"source": "a calculated one from the Alexandria database", "space_group": "Immm", "cell": {"a": 4.048, "b": 8.429, "c": 11.876}, "sites": [["Pd", "4g", 0, 0.2392, 0], ["Ag", "4i", 0, 0, 0.1739], ["Au", "2b", 0, 0.5, 0.5], ["Au", "4j", 0.5, 0, 0.3589], ["Au", "8l", 0, 0.2464, 0.3366]]}}, "notes_on_the_results": {"notes": ["No lower state came from starting with parallel or opposed spins."]}, "run_times": {"relaxation_and_ground_state": ["The learned potential PET-MAD, first guess at the structure, which DFT may not use (11 atoms): 11 s on 4 vCPUs (AMD EPYC).", "r²SCAN single point, 10 runs (11 atoms): from 21 s (189 k-points, light settings) to 64 s (189 k-points, spin-polarised, light settings) on 4 vCPUs (Intel Xeon), summing to 5.9 min.", "r²SCAN single point, 4 runs (22 atoms, spin-polarised, light settings): from 26 s (108 k-points) to 56 s (144 k-points) on 16 vCPUs (Intel Xeon), summing to 2.7 min.", "r²SCAN relaxation, 2 runs (11 atoms): 20 s (288 k-points, 8 steps) and 22 s (432 k-points, 6 steps) on 16 vCPUs (Intel Xeon).", "r²SCAN single point with band energies (11 atoms, 288 k-points, bands at 193 k-points): 31 s on 16 vCPUs (Intel Xeon).", "r²SCAN single point with density of states (11 atoms, 128 k-points, 1,024-point k-mesh for the density of states): 18 s on 16 vCPUs (Intel Xeon).", "r²SCAN+SOC single point with density of states (11 atoms, 128 k-points, 1,024-point k-mesh for the density of states): 37 s on 16 vCPUs (Intel Xeon).", "Together these used 1.7 vCPU-hours."]}}